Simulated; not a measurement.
{"formula": "C5H9N2O8Y", "space_group": "C222_1", "property": "dielectric response", "method": {"name": "r²SCAN perturbation theory for the field, and r²SCAN+rVV10 finite displacements for the vibrations, at 0 K", "program": "dft"}, "notes": ["Harmonic stretches of bonds to H lie several per cent above the real ones.", "Any group that turns in the real crystal, and would add to the static permittivity, is held here in one orientation.", "The indices and the reflectance, at normal incidence, hold well below the gap and above the vibrations, and the polarisability is by Clausius and Mossotti's relation. A single permittivity is a mean over directions, and the single index and the reflectance follow from the mean electronic permittivity. The principal indices are listed lowest first, and the birefringence is their spread.", "Tensors have x along a and y in the plane of a and b, and a Born tensor is that of the atom at its site's listed position, with a row for each direction of the field. An element's sites are numbered in the structure's order.", "The listed frequencies are harmonic, at Γ and transverse, with each degenerate set given once. Stability away from Γ wasn't calculated.", "The static permittivity is for a cell that keeps its shape, so it leaves out any part from a piezoelectric strain.", "The remaining notes are on the crystal's structure and ground state.", "The gap in r²SCAN+rVV10 is typically 20 to 30% too narrow, by our tests."], "caution": "Some of these results are doubtful; see the notes after them.", "structure": {"cell": {"a": 6.623, "b": 18.414, "c": 8.37}, "sites": [["N", "8c", 0.1401, 0.0604, 0.3333], ["H", "4a", 0.2567, 0, 0], ["H", "4b", 0, 0.1524, 0.25], ["H", "4b", 0, 0.8132, 0.25], ["H", "8c", 0.1586, 0.0054, 0.3275], ["H", "8c", 0.1954, 0.2101, 0.0503], ["H", "8c", 0.237, 0.0911, 0.3996], ["Y", "4b", 0, 0.3568, 0.25], ["C", "4a", 0.4234, 0, 0], ["C", "4b", 0, 0.0933, 0.25], ["C", "4b", 0, 0.873, 0.25], ["C", "8c", 0.2297, 0.2565, 0.971], ["O", "8c", 0.0141, 0.4495, 0.0699], ["O", "8c", 0.1651, 0.0951, 0.7738], ["O", "8c", 0.1748, 0.3183, 0.0161], ["O", "8c", 0.1787, 0.2559, 0.3426]], "relaxed_in": "r²SCAN+rVV10", "starting_structure": "a measured one from the Crystallography Open Database"}, "values": {"static_permittivity": 5.98, "electronic_permittivity": 2.48, "ionic_permittivity": 3.51, "refractive_index": 1.57, "principal_refractive_indices": [1.537, 1.574, 1.611], "birefringence": 0.074, "reflectance_below_the_gap": 0.05, "electronic_polarisability_Å3_per_formula_unit": 20.1, "static_permittivity_tensor": [[6.51, 0, 0], [0, 5.86, 0], [0, 0, 5.58]], "electronic_permittivity_tensor": [[2.48, 0, 0], [0, 2.6, 0], [0, 0, 2.36]], "born_charges_e": [{"site": "N", "mean": -0.96, "tensor": [[-1.12, 0.37, -0.48], [-0.04, -0.81, -0.08], [-0.5, 0.28, -0.97]]}, {"site": "H1", "mean": -0.03, "tensor": [[-0.28, 0, 0], [0, 0.06, 0.03], [0, 0.04, 0.14]]}, {"site": "H2", "mean": 0.23, "tensor": [[0.18, 0, 0.03], [0, 0.29, 0], [0.02, 0, 0.22]]}, {"site": "H3", "mean": -0.01, "tensor": [[0.08, 0, -0.01], [0, -0.25, 0], [-0.04, 0, 0.14]]}, {"site": "H4", "mean": 0.49, "tensor": [[0.33, -0.1, -0.06], [-0.05, 0.77, 0.11], [-0.06, -0.02, 0.37]]}, {"site": "H5", "mean": -0.03, "tensor": [[0.1, -0.06, 0.08], [-0.02, -0.18, 0.13], [0.07, 0.16, 0]]}, {"site": "H6", "mean": 0.54, "tensor": [[0.52, 0.19, 0.19], [0.15, 0.59, 0.19], [0.18, 0.22, 0.52]]}, {"site": "Y", "mean": 4.21, "tensor": [[4.24, 0, -0.24], [0, 4.4, 0], [-0.12, 0, 3.99]]}, {"site": "C1", "mean": 1.77, "tensor": [[1.51, 0, 0], [0, 2.59, -1.44], [0, -1.55, 1.21]]}, {"site": "C2", "mean": 0.97, "tensor": [[1.44, 0, 0.93], [0, 0.46, 0], [1.04, 0, 1.0]]}, {"site": "C3", "mean": 1.55, "tensor": [[3.11, 0, -0.55], [0, 1.22, 0], [-0.28, 0, 0.32]]}, {"site": "C4", "mean": 1.59, "tensor": [[0.89, -0.55, -1.02], [-0.63, 1.98, 0.87], [-0.99, 0.82, 1.91]]}, {"site": "O1", "mean": -1.61, "tensor": [[-1.12, 0.2, -0.08], [0.67, -2.28, 1.09], [-0.41, 1.14, -1.43]]}, {"site": "O2", "mean": -1.46, "tensor": [[-2.53, 0.52, -0.32], [0.05, -1.18, -0.02], [-0.15, 0.08, -0.66]]}, {"site": "O3", "mean": -1.45, "tensor": [[-0.99, 0.53, 0.54], [0.39, -2.01, -0.44], [0.55, -0.83, -1.35]]}, {"site": "O4", "mean": -1.46, "tensor": [[-1.22, 0.3, -0.78], [0.5, -1.27, 0.86], [-0.78, 0.43, -1.89]]}], "infrared_active_frequencies_cm-1": [33, 48, 54, 75, 78, 79, 86, 91, 95, 99, 101, 104, 113, 121, 125, 127, 133, 133, 154, 159, 161, 162, 168, 169, 173, 179, 183, 190, 195, 199, 206, 216, 223, 230, 233, 234, 234, 246, 249, 250, 262, 270, 277, 279, 289, 308, 310, 311, 312, 339, 522, 728, 738, 786, 791, 797, 801, 808, 809, 824, 867, 871, 1057, 1059, 1061, 1062, 1063, 1078, 1078, 1082, 1082, 1138, 1147, 1151, 1355, 1355, 1359, 1361, 1381, 1387, 1389, 1391, 1392, 1396, 1401, 1402, 1402, 1415, 1421, 1535, 1550, 1597, 1598, 1602, 1613, 1625, 1626, 1633, 1709, 1719, 1739, 2947, 2947, 2951, 2965, 2993, 3134, 3323, 3325, 3371, 3455, 3456, 3463], "permittivity_that_each_adds": [0.03, 0.02, 0.01, 0.26, 0.0, 0.03, 0.02, 0.04, 0.03, 0.0, 0.08, 0.09, 0.05, 0.01, 0.02, 0.11, 0.1, 0.05, 0.0, 0.05, 0.19, 0.08, 0.38, 0.02, 0.02, 0.14, 0.09, 0.23, 0.08, 0.07, 0.02, 0.06, 0.11, 0.04, 0.0, 0.0, 0.0, 0.0, 0.0, 0.0, 0.0, 0.0, 0.02, 0.01, 0.23, 0.13, 0.21, 0.0, 0.02, 0.01, 0.02, 0.05, 0.0, 0.03, 0.0, 0.0, 0.0, 0.0, 0.01, 0.0, 0.0, 0.0, 0.0, 0.0, 0.0, 0.0, 0.0, 0.0, 0.0, 0.0, 0.0, 0.0, 0.0, 0.0, 0.0, 0.0, 0.0, 0.01, 0.0, 0.01, 0.01, 0.0, 0.0, 0.0, 0.0, 0.0, 0.01, 0.0, 0.01, 0.0, 0.01, 0.0, 0.0, 0.04, 0.0, 0.04, 0.03, 0.02, 0.0, 0.01, 0.01, 0.0, 0.0, 0.0, 0.0, 0.0, 0.0, 0.0, 0.0, 0.0, 0.0, 0.0, 0.01], "other_optical_frequencies_cm-1": [70, 77, 96, 113, 143, 157, 166, 186, 211, 212, 237, 260, 278, 520, 770, 794, 801, 808, 834, 1059, 1140, 1382, 1390, 1397, 1413, 1430, 1603, 1637, 2946, 2965, 2994, 3134, 3370, 3459], "highest_polar_longitudinal_frequency_cm-1": 3481}, "ground_state": {"method": "r²SCAN+rVV10", "program": "dft", "energy_above_hull_meV_per_atom": 124, "magnetic_order": "none"}, "notes_on_the_results": {"notes": ["Of the 3.51 that the ions add to the mean permittivity, 0.38 comes from the vibration at 168 cm⁻¹ (kinetic energy 53% O, 21% C, 11% N and 10% H). The lowest vibration that adds 0.1 or more is at 75 cm⁻¹ (43% C, 30% H and 25% N), and adds 0.26. The polar vibrations' mean frequency, weighted by what each adds and taken over inverse squares, is 149 cm⁻¹. That leaves out those under 75 cm⁻¹, which together add only 0.06.", "The lowest optical vibration's kinetic energy is 58% O, 21% N and 10% H, and the highest one's 90% H and 10% N.", "The lowest vibration at Γ, at 33 cm⁻¹, is too near zero to tell whether the crystal would distort.", "The stiffness against its softest strain is too small, or too uncertain, to tell whether the structure is mechanically stable."], "on_the_method": {"known_error": "In our tests against measurements, in r²SCAN, electronic permittivities of main-group and closed-shell compounds were typically 4% too high (65 crystals), and static ones under 20 were 4% off (85, mostly measured at room temperature), but no tested crystal was molecular or hydrogen-bonded."}}, "run_times": {"this_property": ["r²SCAN+rVV10 finite-difference Γ-point phonons with their ground state (50 atoms, 24 k-points): 11 min on 16 vCPUs (Intel Xeon).", "r²SCAN DFPT permittivity and Born charges with their ground state (50 atoms, 24 k-points, further k-points of its own for the field's response): 29 s on 16 vCPUs (Intel Xeon).", "Together these used 3.0 vCPU-hours."]}}